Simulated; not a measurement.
{"material": "amorphous Al₅₇Ta₄₃ oxide", "family": "optical oxide films and glasses", "design": {"base": "Al", "second": "Ta", "second_percent": 43, "third": null, "third_percent": 0, "fourth": null, "fourth_percent": 0}, "nominal_atomic_percent": {"Al": 19.45, "O": 65.87, "Ta": 14.68}, "method": "One cell of this glass, which learned potentials quenched from the melt and DFT then relaxed. One cell's values scatter about the glass's. Springs kept the hot anions from pairing. So fast a quench leaves more disorder than a real glass has, and the composition may really crystallise or unmix. VASP then calculated the cells in r²SCAN+rVV10 at one k-point, without spin. A cell counts as relaxed if no force is over 0.15 eV/Å. A learned potential proposes how the ions follow a strain or a field, and directions in which it slides are pinned. That can leave one cell's modulus a fifth too high. The moduli are Voigt's averages, an upper bound. Neighbours are counted within 1.32 times the cation's usual distance to its three nearest anions, and their means are over the cations. The mean bond length averages each kind of bond's median. The formation energy is from the elements' crystals and molecules, whose runs had their own cutoff and k-meshes, with no correction. The electrons' responses are plain r²SCAN's. The spectrum is of independent electrons on a finer mesh, with the empty bands raised by HSE06's shift. Tauc's line is fitted where α is 30,000 to 200,000 per cm, and no gap is given where it ends well below the cells' lowest transitions. The index is at 633 nm, from ε∞ in a finite field, with that spectrum's dispersion.", "check_against_measurements": {"summary": "Against measurements on dense films and bulk glasses of oxides and oxynitrides, this method's mean error, and its root-mean-square error in a change, were: density 1% low and 5% (45 cases); Young's modulus 18% low and 21% (29 cases); index 1% high and 3% (34 cases); dielectric constant κ 3% low and 37% (76 cases); Tauc gap 13% low and 23% (31 cases, and 1 with no value). Over amorphous materials of all sorts, they were 1% high and 2% for 50 bond lengths, and 1% high and 13% for 53 coordination numbers. No formation energy or thermal conductivity was compared.", "properties": {"density": {"bar": "met", "least_change_taken_as_resolved": "12%"}, "Young's modulus": {"bar": "missed, with an error in a change of 21% (23% among films), against a bar of 11% and 64% for predicting no change", "least_change_taken_as_resolved": "26%"}, "refractive index": {"bar": "missed, with an error in a change of 4.1% among films, against a bar of 3.5% and 19% for predicting no change", "least_change_taken_as_resolved": "7%"}, "dielectric constant κ": {"bar": "missed, with an error in a change of 37% (45% among films), against a bar of 15% and 90% for predicting no change", "least_change_taken_as_resolved": "57%"}, "Tauc gap": {"bar": "missed, with an error in a change of 23%, against a bar of 9% and 39% for predicting no change", "least_change_taken_as_resolved": "26%"}, "mean bond length": {"bar": "missed, with an error in a change of 2.7% among films, against a bar of 2% and 22% for predicting no change", "least_change_taken_as_resolved": "4%"}, "mean coordination number": {"bar": "missed, with an error in a change of 13% (15% among films), against a bar of 10% and 69% for predicting no change", "least_change_taken_as_resolved": "17%"}}}, "atoms_in_the_cell": {"Al": 19, "O": 66, "Ta": 15}, "density_g_per_cm3": 6.184, "youngs_modulus_gpa": 124.853, "mean_coordination": 5.206, "mean_bond_length_angstrom": 1.907, "formation_energy_ev_per_atom": -3.089, "static_dielectric_constant": 13.751, "refractive_index": 1.958, "tauc_gap_ev": 4.724, "bulk_modulus_gpa": 101.421, "shear_modulus_gpa": 48.212, "electronic_dielectric_constant": 3.716, "hse06_gap_between_levels_at_gamma_ev": 4.914, "failures": [], "structure_from_the_learned_potential": {"cubic_cell_side_angstrom": 10.494, "positions_angstrom": {"Al": [[0.317, 8.449, 5.112], [4.715, 0.581, 1.776], [1.141, 4.523, 8.824], [5.279, 6.326, 10.21], [1.751, 9.23, 2.589], [6.262, 1.512, 4.439], [8.977, 8.864, 7.035], [3.084, 1.207, 4.074], [2.386, 1.185, 0.793], [1.753, 6.164, 6.675], [6.669, 8.953, 4.654], [4.619, 2.342, 6.869], [8.042, 6.308, 1.123], [8.914, 6.742, 3.656], [9.398, 2.876, 7.252], [7.909, 0.789, 0.835], [8.939, 10.177, 3.627], [3.152, 4.111, 4.767], [7.109, 0.376, 7.215]], "O": [[4.77, 1.315, 3.475], [6.756, 5.982, 5.949], [0.161, 2.776, 6.084], [0.437, 8.541, 1.543], [7.071, 2.866, 9.479], [10.362, 3.967, 3.445], [1.013, 2.133, 1.365], [1.732, 5.931, 1.594], [9.088, 0.688, 2.135], [4.506, 1.852, 8.57], [9.691, 6.155, 2.046], [8.445, 4.263, 7.69], [1.482, 7.766, 9.594], [6.7, 9.889, 8.664], [1.854, 5.281, 5.081], [8.906, 5.471, 4.943], [6.641, 7.289, 0.374], [8.627, 1.313, 7.451], [1.008, 0.838, 7.522], [0.302, 7.069, 3.954], [6.892, 3.166, 4.318], [5.849, 6.232, 8.551], [9.571, 7.572, 6.039], [2.867, 8.558, 1.264], [5.688, 7.51, 3.848], [3.776, 2.454, 1.012], [7.716, 4.984, 0.07], [7.522, 9.455, 6.226], [10.473, 2.937, 8.766], [1.624, 7.912, 6.165], [5.964, 1.364, 6.236], [0.142, 5.622, 7.388], [9.01, 1.492, 10.124], [3.809, 0.176, 0.13], [7.436, 5.979, 2.8], [4.921, 4.471, 10.333], [2.282, 4.207, 10.288], [5.273, 9.428, 2.072], [5.046, 9.35, 5.47], [1.413, 1.887, 3.958], [8.161, 7.436, 7.983], [0.448, 9.713, 3.793], [6.188, 1.36, 0.933], [10.128, 9.871, 6.049], [9.071, 7.356, 10.454], [2.733, 0.339, 2.421], [5.163, 3.921, 7.243], [2.954, 8.331, 3.746], [10.368, 5.063, 10.06], [9.036, 3.193, 1.457], [4.315, 6.318, 1.345], [9.435, 9.524, 8.686], [3.286, 9.513, 7.906], [8.349, 8.439, 3.805], [7.15, 0.093, 3.929], [3.828, 7.045, 6.554], [9.512, 1.275, 4.383], [5.225, 4.291, 2.514], [4.338, 7.807, 9.724], [4.613, 5.043, 4.937], [2.49, 0.07, 5.372], [2.515, 5.058, 7.803], [7.888, 9.597, 0.55], [3.494, 2.526, 5.467], [2.64, 4.167, 3.044], [1.315, 0.206, 10.136]], "Ta": [[5.368, 2.594, 10.026], [0.371, 7.066, 0.48], [8.773, 5.924, 6.766], [10.373, 0.667, 8.981], [3.028, 9.018, 9.825], [8.923, 3.664, 10.149], [5.179, 5.727, 6.936], [0.95, 5.429, 3.291], [0.593, 1.017, 5.578], [6.253, 4.855, 3.875], [3.388, 8.921, 6.139], [4.391, 7.905, 2.544], [7.572, 8.509, 9.618], [3.384, 4.494, 1.221], [10.254, 2.212, 2.708]]}}, "structure_relaxed_by_dft": {"cubic_cell_side_angstrom": 10.477, "positions_angstrom": {"Al": [[0.314, 8.444, 5.099], [4.711, 0.592, 1.777], [1.146, 4.509, 8.796], [5.276, 6.302, 10.199], [1.75, 9.208, 2.583], [6.25, 1.504, 4.43], [8.966, 8.848, 7.031], [3.072, 1.214, 4.062], [2.377, 1.183, 0.794], [1.815, 6.178, 6.678], [6.665, 8.929, 4.642], [4.61, 2.336, 6.859], [8.035, 6.303, 1.128], [8.913, 6.731, 3.664], [9.376, 2.868, 7.241], [7.886, 0.799, 0.842], [8.926, 10.155, 3.616], [3.143, 4.114, 4.768], [7.087, 0.374, 7.2]], "O": [[4.757, 1.32, 3.474], [6.766, 5.991, 5.951], [0.152, 2.787, 6.068], [0.439, 8.528, 1.531], [7.047, 2.86, 9.454], [10.339, 3.959, 3.439], [1.003, 2.136, 1.345], [1.733, 5.921, 1.593], [9.082, 0.669, 2.121], [4.461, 1.842, 8.548], [9.688, 6.138, 2.045], [8.444, 4.258, 7.705], [1.492, 7.755, 9.565], [6.66, 9.87, 8.637], [1.854, 5.29, 5.079], [8.923, 5.449, 4.944], [6.616, 7.273, 0.412], [8.608, 1.311, 7.435], [1.009, 0.833, 7.512], [0.306, 7.078, 3.942], [6.887, 3.151, 4.311], [5.854, 6.242, 8.539], [9.548, 7.56, 6.013], [2.874, 8.538, 1.269], [5.696, 7.489, 3.836], [3.766, 2.449, 1.019], [7.692, 4.983, 0.069], [7.512, 9.437, 6.216], [10.459, 2.92, 8.752], [1.612, 7.92, 6.166], [5.947, 1.351, 6.219], [0.18, 5.631, 7.396], [8.984, 1.492, 10.106], [3.82, 0.181, 0.134], [7.442, 5.962, 2.804], [4.902, 4.462, 10.301], [2.268, 4.195, 10.255], [5.273, 9.428, 2.078], [5.047, 9.31, 5.464], [1.402, 1.885, 3.948], [8.162, 7.426, 7.976], [0.442, 9.701, 3.781], [6.178, 1.372, 0.946], [10.114, 9.854, 6.044], [9.046, 7.359, 10.44], [2.723, 0.34, 2.419], [5.204, 3.901, 7.229], [2.96, 8.32, 3.749], [10.348, 5.059, 10.04], [8.977, 3.176, 1.466], [4.296, 6.294, 1.33], [9.407, 9.518, 8.678], [3.289, 9.507, 7.896], [8.341, 8.424, 3.799], [7.135, 0.089, 3.916], [3.775, 7.005, 6.552], [9.485, 1.272, 4.379], [5.218, 4.274, 2.488], [4.344, 7.79, 9.712], [4.61, 5.041, 4.925], [2.489, 0.074, 5.358], [2.544, 5.011, 7.778], [7.832, 9.589, 0.552], [3.478, 2.528, 5.465], [2.636, 4.164, 3.048], [1.329, 0.185, 10.121]], "Ta": [[5.338, 2.584, 10.001], [0.375, 7.048, 0.463], [8.783, 5.916, 6.765], [10.358, 0.673, 8.978], [3.038, 9.015, 9.801], [8.895, 3.658, 10.13], [5.179, 5.711, 6.926], [0.945, 5.422, 3.295], [0.588, 1.022, 5.576], [6.244, 4.84, 3.855], [3.377, 8.911, 6.122], [4.394, 7.896, 2.529], [7.528, 8.491, 9.605], [3.363, 4.489, 1.215], [10.228, 2.205, 2.701]]}}, "run_times": ["melt and quench on the learned potential PET-MAD-S 1.6 (with VASP's single points, to correct its pressure), 4 runs (99 to 100 atoms): 6,459 to 7,267 s each on 4 vCPUs (AMD EPYC).", "r²SCAN+rVV10 relaxation in VASP, 6 runs (99 to 100 atoms): 370 to 891 s each on 16 vCPUs (AMD EPYC).", "r²SCAN response to a field in VASP, 4 runs (99 to 100 atoms): 995 to 1,584 s each on 16 vCPUs (AMD EPYC, Intel Xeon).", "r²SCAN+rVV10 force constants in VASP, 4 runs (99 to 100 atoms): 459 to 736 s each on 16 vCPUs (AMD EPYC, Intel Xeon).", "r²SCAN+rVV10 elastic constants in VASP, 6 runs (99 to 100 atoms): 648 to 1,241 s each on 16 vCPUs (AMD EPYC, Intel Xeon).", "HSE06 levels in VASP, 4 runs (99 to 100 atoms): 122 to 240 s each on 16 vCPUs (AMD EPYC).", "r²SCAN optical spectrum in VASP, 4 runs (99 to 100 atoms): 583 to 690 s each on 16 vCPUs (AMD EPYC).", "melt and quench on the learned potential PET-MAD-S 1.6, 2 runs (99 to 100 atoms): 3,694 to 3,704 s each on 4 vCPUs (Intel Xeon)."]}